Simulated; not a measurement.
{"property": "binding energies and charge levels of a defect pair", "host": "rock-salt MgO", "formula": "MgO", "space_group": "Fm-3m", "defect": "a vacancy of Mg next to an interstitial H", "symbol": "v_Mg–H_i", "method": "The defects' values and the gaps are calculated by DFT, and not measured. The main ones are the hybrid HSE06's, with PBE0's and r²SCAN's beside them where those were obtained. The program is the DFT code (and for some runs version 0.2.0), a plane-wave PAW code, at 420 eV, with one mean-value k-point in each supercell. In every functional the cell is held at r²SCAN's lattice, and the host's sites and the distances between them are r²SCAN's. At each charge r²SCAN relaxed many starts in the small cell (sites, bonds made or broken, spins and random moves), and the best of those in the main cell. HSE06 then relaxed the best few at the charges that might be stable, with further starts where a carrier might settle on one atom. PBE0, whose gap is wider, relaxed HSE06's lowest states again. Charged cells have Kumagai and Oba's correction (Phys. Rev. B 89, 195205), by our own code, with the static permittivity. Band edges are the perfect crystal's in the same functional, a hybrid's from a coarse mesh plus r²SCAN's change to a fine one, and they aren't shifted to the measured gap. As a check of the size, r²SCAN's lowest structures were relaxed again in the large cell. There is no spin–orbit coupling, dispersion term or vibrational energy. Each run's spin is collinear and fixed. Open shells with no net spin were tried only on dangling bonds in a covalent crystal, or where some moments had turned over by themselves. Holes on separate anions were mostly tried only with parallel spins, so their net spin is undecided.", "known_error": "Against 60 measured levels of pairs, most of them in Si and none a deep one in an oxide, this method's HSE06 missed by 0.09 eV on average and by at most 0.42, so close levels or spins may be in the wrong order, and 14 of the 60 came out metastable or at or beyond a band's edge. Against 18 measured binding energies HSE06 missed by 0.21 eV on average and by at most 0.74, nearly always binding too strongly. Other functionals' values weren't checked against measurements. Levels in wide-gap oxides and nitrides are probably less sure, since they move with the share of exact exchange. The large cell moved about 95% of r²SCAN's levels and bindings by 0.09 eV or less, though it tends to move a layered host's further. Searching 61 defects again, with three times the random moves, found a lower state in HSE06 for 5 of them, by 0.2 to 0.5 eV, and at 7 of 183 stable charges.", "definitions": "The two parts are nearest neighbours of their kinds of site, and an interstitial lies beside its partner or on an atom beside it. A binding energy is the separate parts' energy less the pair's, so it's positive where they attract. At a fixed charge the parts share it in the cheapest way that their counted states allow, which may leave a hole (h⁺) or an electron (e⁻) to the crystal. At a given Fermi level each has its own stable charge, and electrons come and go at that level. A neutral defect is the lowest of its neutral state and its charged ones with their carriers given to the crystal, at the band's edge or self-trapped. Each charge has the lowest sites, shape and spin that were found for it, so a level may join states on unlike sites. Levels are thermodynamic. Stable charges, structures and unlabelled values are HSE06's. A level at or just beyond an edge is of a localised state, and may lie inside the real gap, above all where HSE06's is too narrow. Another functional's values are for the same charges, from its own valence band, and may lie outside its own gap. They're left out where no such state was obtained in it, or its lowest isn't counted. A state isn't counted if a carrier has over 30% of its weight spread on the far half of the atoms, so shallow, hydrogen-like levels are missing, and such a donor or acceptor shows as charged across the gap. Nor is one in which the host breaks down at an extreme charge, by joining its anions with more holes than the parts bring or by further atoms leaving their sites, though most that have a milder charge's shape do count, as do most pairs with v_O at +2. Such states weren't searched in full. A state's energy is its cell's less the perfect cell's, with its electrons exchanged at the valence band's top and no reservoir for its atoms. Its nearest atoms are in Å from its middle. An atom's moment is the spin in its share of the cell, which can be a neighbour's dangling bond's. A small v is a vacancy.", "notes_with_values_in_HSE06_unless_they_name_another_method": ["Some of these results are doubtful; see the notes after them."], "band_gap_eV": {"HSE06": 6.54, "PBE0": 7.28, "r2SCAN": 5.68}, "binding_energies": {"at_fixed_charge": [{"reaction": "v_Mg(0) + H_i(+1) → v_Mg–H_i(+1)", "binding_eV": {"HSE06": 1.91, "PBE0": 1.91}}, {"reaction": "v_Mg(-1) + H_i(+1) → v_Mg–H_i(0)", "binding_eV": {"HSE06": 2.43, "PBE0": 2.44, "r2SCAN": 2.4, "r2SCAN_in_the_large_cell": 2.38}}, {"reaction": "v_Mg(-2) + H_i(+1) → v_Mg–H_i(-1)", "binding_eV": {"HSE06": 2.77, "PBE0": 2.78, "r2SCAN": 2.82, "r2SCAN_in_the_large_cell": 2.78}}, {"reaction": "v_Mg(-2) + H_i(-1) → v_Mg–H_i(-3)", "binding_eV": {"HSE06": -0.55, "PBE0": -0.55, "r2SCAN": -0.56, "r2SCAN_in_the_large_cell": -0.54}}], "by_fermi_level_in_HSE06": [{"fermi_level": "the valence band's top", "reaction": "v_Mg(+2) + H_i(+1) + 2 e⁻ → v_Mg–H_i(+1)", "binding_eV": {"HSE06": 1.54}}, {"fermi_level": "mid-gap", "reaction": "v_Mg(-2) + H_i(+1) → v_Mg–H_i(-1)", "binding_eV": {"HSE06": 2.77}}, {"fermi_level": "the conduction band's bottom", "reaction": "v_Mg(-2) + H_i(-1) → v_Mg–H_i(-3)", "binding_eV": {"HSE06": -0.55}}], "between_neutral_defects_in_HSE06": {"binding_eV": {"HSE06": 7.2}, "with_their_carriers_in_the_crystal": []}}, "stable_charges_in_HSE06": [1, 0, -1, -3], "charge_transition_levels": [{"transition": "(+1/0)", "above_valence_band_eV": {"HSE06": 0.24, "PBE0": 0.6}, "below_conduction_band_in_HSE06_eV": 6.3}, {"transition": "(0/-1)", "above_valence_band_eV": {"HSE06": 0.72, "PBE0": 1.09, "r2SCAN": 0.25, "r2SCAN_in_the_large_cell": 0.25}, "below_conduction_band_in_HSE06_eV": 5.83}, {"transition": "(-1/-3)", "above_valence_band_eV": {"HSE06": 6.51, "PBE0": 6.9, "r2SCAN": 5.72, "r2SCAN_in_the_large_cell": 5.69}, "below_conduction_band_in_HSE06_eV": 0.03}], "levels_of_metastable_charges_between": [{"transition": "(-2/-3)", "above_valence_band_eV": {"HSE06": 5.94, "r2SCAN": 5.29}, "below_conduction_band_in_HSE06_eV": 0.6}], "parts_alone": {"v_Mg": {"stable_charges_in_HSE06": [2, 1, 0, -1, -2], "charge_transition_levels": [{"transition": "(+2/+1)", "above_valence_band_eV": {"HSE06": 0.03, "PBE0": 0.4, "r2SCAN": -0.37, "r2SCAN_in_the_large_cell": -0.3}, "below_conduction_band_in_HSE06_eV": 6.51}, {"transition": "(+1/0)", "above_valence_band_eV": {"HSE06": 0.34, "PBE0": 0.7, "r2SCAN": -0.09, "r2SCAN_in_the_large_cell": -0.07}, "below_conduction_band_in_HSE06_eV": 6.2}, {"transition": "(0/-1)", "above_valence_band_eV": {"HSE06": 0.75, "PBE0": 1.13, "r2SCAN": 0.28, "r2SCAN_in_the_large_cell": 0.27}, "below_conduction_band_in_HSE06_eV": 5.79}, {"transition": "(-1/-2)", "above_valence_band_eV": {"HSE06": 1.06, "PBE0": 1.43, "r2SCAN": 0.66, "r2SCAN_in_the_large_cell": 0.65}, "below_conduction_band_in_HSE06_eV": 5.48}]}, "H_i": {"stable_charges_in_HSE06": [1, -1], "charge_transition_levels": [{"transition": "(+1/-1)", "above_valence_band_eV": {"HSE06": 4.84, "PBE0": 5.23, "r2SCAN": 4.03, "r2SCAN_in_the_large_cell": 4.02}, "below_conduction_band_in_HSE06_eV": 1.7}], "levels_of_metastable_charges_between": [{"transition": "(+1/0)", "above_valence_band_eV": {"HSE06": 5.52, "r2SCAN": 4.54}, "below_conduction_band_in_HSE06_eV": 1.02}, {"transition": "(0/-1)", "above_valence_band_eV": {"HSE06": 4.17, "r2SCAN": 3.51}, "below_conduction_band_in_HSE06_eV": 2.37}]}}, "states": [{"method": "HSE06", "charge": 2, "stable_for_fermi_levels_eV": null, "net_spin_μB": 3, "structure": "One H lies between the sites, with 1 O at 0.97 Å. A 6-fold site of Mg is empty, 1.06 Å from the H. Its largest moments, in μB, are 0.76 on O, 0.74 on O, 0.74 on O, 0.20 on O and 0.16 on O.", "energy_eV": {"HSE06": 1914.702}, "of_which_Kumagai_Oba_correction_eV": 0.432}, {"method": "HSE06", "charge": 1, "stable_for_fermi_levels_eV": [0.0, 0.24], "net_spin_μB": 2, "structure": "One H lies between the sites, with 1 O at 0.98 Å. A 6-fold site of Mg is empty, 1.05 Å from the H. Its largest moments, in μB, are 0.77 on O, 0.72 on O, 0.12 on O and 0.11 on O.", "energy_eV": {"HSE06": 1914.629}, "of_which_Kumagai_Oba_correction_eV": 0.052, "nearest_atoms": ["H 0.05 -0.01 0.52", "O -0.06 0.01 1.49", "O -0.07 0.01 -2.62", "O -2.17 0.01 -0.53", "O -0.08 -2.17 -0.52", "O -0.07 2.20 -0.52", "O 2.14 0.01 -0.51", "Mg 2.12 0.01 1.55", "Mg -0.06 -2.16 1.55", "Mg -0.05 2.17 1.55", "Mg -2.20 0.01 1.61", "Mg 2.01 -2.04 -0.52", "Mg 2.01 2.06 -0.52"]}, {"method": "HSE06", "charge": 0, "stable_for_fermi_levels_eV": [0.24, 0.72], "net_spin_μB": 1, "structure": "One H lies between the sites, with 1 O at 0.98 Å. A 6-fold site of Mg is empty, 1.04 Å from the H. Its largest moments, in μB, are 0.78 on O.", "energy_eV": {"HSE06": 1914.866}, "of_which_Kumagai_Oba_correction_eV": 0, "nearest_atoms": ["H 0.00 0.00 -0.52", "O 0.00 0.00 -1.49", "O 0.00 0.00 2.62", "O 2.21 0.00 0.51", "O -2.22 0.00 0.51", "O 0.00 2.22 0.51", "O 0.00 -2.22 0.51", "Mg 2.16 0.00 -1.54", "Mg -2.16 0.00 -1.54", "Mg 0.00 -2.17 -1.54", "Mg 0.00 2.17 -1.54", "Mg 2.05 -2.06 0.51", "Mg 2.05 2.06 0.51", "Mg -2.06 -2.06 0.52", "Mg -2.06 2.06 0.52"], "next_state_found": {"method": "HSE06", "higher_by_eV": {"HSE06": 0.12}, "net_spin_μB": 1, "structure": "One H lies between the sites, with 1 O at 0.98 Å. A 6-fold site of Mg is empty, 1.05 Å from the H. Its largest moments, in μB, are 0.74 on O."}}, {"method": "HSE06", "charge": -1, "stable_for_fermi_levels_eV": [0.72, 6.51], "net_spin_μB": 0, "structure": "One H lies between the sites, with 1 O at 0.98 Å. A 6-fold site of Mg is empty, 1.04 Å from the H.", "energy_eV": {"HSE06": 1915.581}, "of_which_Kumagai_Oba_correction_eV": 0.273, "nearest_atoms": ["H 0.00 0.00 -0.52", "O 0.00 0.00 -1.50", "O 2.22 0.00 0.49", "O -2.23 0.00 0.49", "O 0.00 2.23 0.49", "O 0.00 -2.23 0.49", "O 0.00 0.00 2.75", "Mg 2.17 0.00 -1.54", "Mg -2.17 0.00 -1.54", "Mg 0.00 -2.17 -1.54", "Mg 0.00 2.17 -1.54", "Mg 2.03 0.00 2.55", "Mg 0.00 2.04 2.55", "Mg -2.04 0.00 2.55", "Mg 0.00 -2.04 2.55", "Mg 2.05 -2.05 0.51", "Mg 2.05 2.05 0.51", "Mg -2.05 2.05 0.52", "Mg -2.05 -2.05 0.51"]}, {"method": "HSE06", "charge": -2, "stable_for_fermi_levels_eV": null, "net_spin_μB": 1, "structure": "One H lies on a 6-fold site of Mg, with 6 O at 2.27 to 2.28 Å. Its largest moments, in μB, are 0.77 on H.", "energy_eV": {"HSE06": 1922.658}, "of_which_Kumagai_Oba_correction_eV": 0.922}, {"method": "HSE06", "charge": -3, "stable_for_fermi_levels_eV": [6.51, 6.54], "net_spin_μB": 0, "structure": "One H lies between the sites, with 4 Mg at 1.77 to 1.79 Å and 3 O at 2.07 to 2.08 Å. A 6-fold site of Mg is empty, 4.47 Å from the H.", "energy_eV": {"HSE06": 1928.594}, "of_which_Kumagai_Oba_correction_eV": 1.853, "nearest_atoms": ["H -0.49 -1.54 1.54", "Mg 0.46 -0.48 0.48", "Mg 0.46 -2.60 2.61", "Mg -1.55 -2.61 0.57", "Mg -1.55 -0.57 2.61", "O -1.78 -0.40 0.40", "O 0.64 -2.88 0.42", "O 0.64 -0.42 2.89", "O -1.73 -2.79 2.79", "O 0.49 1.54 -3.78", "O 2.73 1.53 -1.53", "O 0.48 3.79 -1.53", "O 0.49 -0.71 -1.54", "O 0.49 1.55 0.71", "O -1.77 1.59 -1.58", "Mg 2.52 1.54 -3.56", "Mg 2.52 3.57 -1.53", "Mg 0.49 3.58 -3.57", "Mg -1.56 -0.46 -1.57", "Mg -1.57 1.57 0.46", "Mg 0.49 -0.50 -3.57", "Mg 0.49 3.58 0.50", "Mg 2.52 -0.51 -1.53", "Mg 2.52 1.54 0.51", "Mg -1.55 1.55 -3.59", "Mg -1.56 3.60 -1.55"], "next_state_found": {"method": "HSE06", "higher_by_eV": {"HSE06": 0.39}, "net_spin_μB": 0, "structure": "One H lies between the sites, with 3 Mg at 1.76 Å and 3 O at 2.10 to 2.11 Å. A 6-fold site of Mg is empty, 1.45 Å from the H."}}], "search": {"charges_tried": [-5, -4, -3, -2, -1, 0, 1, 2], "r2SCAN_relaxations_in_the_small_cell": 349, "r2SCAN_relaxations_in_the_main_cell": 25, "HSE06_relaxations": 18}, "host_crystal": {"lattice": "relaxed in r²SCAN", "primitive_cell_Å": ["2.1022 -2.1022 0.0000", "-2.1022 0.0000 -2.1022", "2.1022 2.1022 0.0000"], "atoms_Å": ["Mg 0.0000 0.0000 0.0000", "O 2.1022 0.0000 0.0000"], "static_permittivity_in_r2SCAN_xx_yy_zz": [9.8, 9.8, 9.8], "supercells": {"small": {"atoms": 78, "nearest_image_Å": 9.9}, "main": {"atoms": 160, "nearest_image_Å": 12.6, "matrix": [[1, 4, 5], [-1, -2, 3], [3, -2, -1]], "k_point": [0.23, -0.23, -0.25]}, "large": {"atoms": 350, "nearest_image_Å": 16}}}, "notes_on_the_results": {"notes_with_values_in_HSE06_unless_they_name_another_method": ["v_Mg(+2) has another spin within 0.1 eV, so its spin is undecided."]}, "run_times": ["search of many r²SCAN relaxations, four at a time, in the small cell, 12 runs (77 to 79 atoms): 245 to 1,259 s each on 16 vCPUs (AMD EPYC).", "r²SCAN relaxation, in the main cell, 26 runs: 43 to 1,255 s each on 8 vCPUs (AMD EPYC).", "HSE06 band edges, in the primitive cell (2 atoms): 10 s on 32 vCPUs (AMD EPYC).", "r²SCAN band edges, in the primitive cell, 2 runs (2 atoms): 6 to 21 s each on 32 vCPUs (AMD EPYC).", "HSE06 relaxation, in the main cell, 19 runs: 5 to 27 s each on one H100.", "r²SCAN relaxation, in the large cell, 6 runs: 5 to 11 s each on one H100.", "PBE0 relaxation, in the main cell, 6 runs: 5 to 12 s each on one H100.", "PBE0 band edges, in the primitive cell (2 atoms): 7 s on 32 vCPUs (AMD EPYC)."]}